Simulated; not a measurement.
{"formula": "Sc2(HPO3)3", "space_group": "P6_3/m", "property": "electronic permittivity and Born charges", "method": {"name": "HSE06 perturbation theory, with the ions held, on the structure from r²SCAN", "program": "dft", "known_error": "In our tests of HSE06 on 19 crystals without moments, the electronic permittivity was typically 2% from the measured one, and at worst 35% too low, but no tested crystal was molecular or hydrogen-bonded."}, "notes": ["The indices and the reflectance, at normal incidence, hold well below the gap and above the vibrations, and the polarisability is by Clausius and Mossotti's relation. A single permittivity is a mean over directions, and the single index and the reflectance follow from the mean electronic permittivity. The principal indices are listed lowest first, and the birefringence is their spread.", "Tensors have x along a and y in the plane of a and b, and a Born tensor is that of the atom at its site's listed position, with a row for each direction of the field. An element's sites are numbered in the structure's order.", "The structure's stability wasn't tested in HSE06.", "The remaining notes are on the crystal's structure and ground state.", "The gap in r²SCAN is typically 20 to 30% too narrow, by our tests."], "values": {"electronic_permittivity": 2.51, "refractive_index": 1.58, "principal_refractive_indices": [1.57, 1.57, 1.609], "birefringence": 0.038, "reflectance_below_the_gap": 0.051, "electronic_polarisability_Å3_per_formula_unit": 18.7, "electronic_permittivity_tensor": [[2.47, 0, 0], [0, 2.47, 0], [0, 0, 2.59]], "born_charges_e": [{"site": "Sc", "mean": 3.81, "tensor": [[3.61, -0.17, 0], [0.17, 3.61, 0], [0, 0, 4.22]]}, {"site": "H", "mean": -0.26, "tensor": [[-0.28, 0, 0], [0.04, -0.27, 0], [0, 0, -0.22]]}, {"site": "P", "mean": 3.23, "tensor": [[2.1, -0.06, 0], [-0.42, 4.06, 0], [0, 0, 3.52]]}, {"site": "O1", "mean": -1.97, "tensor": [[-1.72, -1.27, 0], [-0.92, -2.37, 0], [0, 0, -1.81]]}, {"site": "O2", "mean": -1.77, "tensor": [[-2.19, -0.04, 1.06], [-0.17, -0.97, 0.14], [1.09, -0.01, -2.15]]}]}, "structure": {"cell": {"a": 8.375, "c": 7.716}, "sites": [["Sc", "4f", "1/3", "2/3", 0.0459], ["H", "6h", 0.0076, 0.1766, 0.25], ["P", "6h", 0.355, 0.0421, 0.25], ["O", "6h", 0.139, 0.4997, 0.25], ["O", "12i", 0.1511, 0.7118, 0.5853]], "relaxed_in": "r²SCAN", "starting_structure": "a measured one from the Crystallography Open Database"}, "ground_state": {"method": "r²SCAN", "program": "dft", "energy_above_hull_meV_per_atom": 8, "magnetic_order": "none"}, "run_times": {"this_property": ["HSE06 single point (34 atoms, 2×2×2 k-mesh): 18 s on 16 vCPUs (AMD EPYC).", "HSE06 DFPT permittivity and Born charges with their ground state (34 atoms, 2×2×2 k-mesh, further k-points of its own for the field's response): 73 s on 16 vCPUs (AMD EPYC).", "Together these used 24 vCPU-minutes."]}}